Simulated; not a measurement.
{"formula": "MnBO3", "space_group": "P-1", "property": "effective masses", "method": {"name": "r²SCAN+U without spin–orbit coupling or phonons, as the bare bands' conductivity masses, averaged over each edge's carriers at 300 K", "program": "The DFT code and BoltzTraP2 26.3.1", "known_error": "We have no test on magnets, whose masses depend strongly on the functional and the U."}, "notes": ["A carrier's mass is the harmonic mean over directions.", "The distance to the next band is the least at one k-point, among the states within 0.1 eV of the edge.", "A density-of-states mass is that of one band with both spins which would hold as many carriers.", "The moments are held in their order, which a real crystal may have lost at 300 K. Another order, even of nearly the same energy, can halve or double a heavy mass.", "These masses can depend strongly on the U, and with the same U two codes differed by a quarter in one of our tests. Real carriers in such a crystal may hop as small polarons, which are left out.", "Coordinates of k are in the reciprocal axes of the conventional cell.", "The remaining notes are on the crystal's structure and ground state.", "In our tests on oxides, the gap in r²SCAN with a U missed measured ones by 0.5 eV on average, and was about as often too wide as too narrow.", "r²SCAN+U can choose the wrong magnetic order, or give one to a crystal that really has none."], "caution": "Some of these results are doubtful; see the notes after them.", "values": {"electron_mass_mₑ": 2.5, "electron_masses_by_direction_mₑ": {"at 18° from [1−1−1]": 1.6, "at 15° from [01−1]": 2.4, "at 21° from [110]": 6.1}, "electron_density_of_states_mass_mₑ": 2.1, "effective_density_of_conduction_states_at_300_K_per_cm3": 7.6e+19, "conduction_bottom_at": "zone-boundary point k = (0.5, 0.5, 0.5)", "distance_to_the_next_conduction_band_of_its_spin_eV": 0.22, "distance_to_the_conduction_bottom_of_the_other_spin_eV": 1.69, "hole_mass_mₑ": 1.2, "hole_masses_by_direction_mₑ": {"at 3° from a": 0.58, "at 5° from b": 1.4, "at 3° from the normal to the ab plane": 27}, "hole_density_of_states_mass_mₑ": 1.4, "effective_density_of_valence_states_at_300_K_per_cm3": 4.1e+19, "valence_top_at": "zone-boundary point k = (0.5, 0, 0.5)", "distance_to_the_next_valence_band_of_its_spin_eV": 0.19, "distance_to_the_valence_top_of_the_other_spin_eV": 1.59}, "structure": {"cell": {"a": 4.66, "b": 5.521, "c": 7.346, "alpha": 75.28, "beta": 87.58, "gamma": 88.36}, "sites": [["Mn", "1a", 0, 0, 0], ["Mn", "1b", 0, 0, 0.5], ["Mn", "1e", 0.5, 0.5, 0], ["Mn", "1h", 0.5, 0.5, 0.5], ["B", "2i", 0.0133, 0.5067, 0.2612], ["B", "2i", 0.4838, -0.0002, 0.7575], ["O", "2i", 0.151, 0.6477, 0.1004], ["O", "2i", 0.1717, 0.3661, 0.4055], ["O", "2i", 0.1894, 0.0038, 0.7641], ["O", "2i", 0.2819, 0.5034, 0.7297], ["O", "2i", 0.364, 0.1639, 0.1055], ["O", "2i", 0.3691, 0.8413, 0.3904]], "relaxed_in": "r²SCAN+U (U = 1.7 eV on Mn)", "starting_structure": "a calculated one from the Materials Project"}, "ground_state": {"method": "r²SCAN+U", "program": "dft", "energy_above_hull_meV_per_atom": 12, "magnetic_order": "ferromagnetic"}, "notes_on_the_results": {"notes": ["HSE06 puts the conduction bottom at zone-boundary point k = (0, 0.5, 0), so the electrons' masses may differ from these.", "The gap of these bands, 0.36 eV, is well under HSE06's, 1.21, but HSE06 can overstate the gaps of such compounds, so either may be the nearer.", "The real crystal may be a metal, without these band edges.", "The remaining notes are on the crystal's structure and ground state.", "Started from a learned potential's guess instead, DFT relaxes the crystal into another form, with space group C2/c and 9.15 Å³ per atom, which is 12 meV per atom lower.", "The crystal lies 12 meV per atom above another structure of this formula, one from the Materials Project in space group C2/c."]}, "run_times": {"this_property": ["r²SCAN+U single point with band energies, 6 runs (20 atoms, 224 k-points, spin-polarised): from 21 s (bands at 1 k-point) to 44 s (bands at 162 k-points) on 16 vCPUs (AMD EPYC), summing to 3.6 min.", "BoltzTraP2, band interpolation and Boltzmann transport (20 atoms, 4 bands, 691 irreducible k-points): 11 s on 4 vCPUs (Intel Xeon).", "Together these used 58 vCPU-minutes."]}}